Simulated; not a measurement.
{"formula": "Ca2CrTa2O8", "space_group": "P-1", "property": "effective masses", "method": {"name": "r²SCAN+U without spin–orbit coupling or phonons, as the bare bands' conductivity masses, averaged over each edge's carriers at 300 K", "program": "The DFT code and BoltzTraP2 26.3.1"}, "notes": ["A carrier's mass is the harmonic mean over directions.", "The distance to the next band is the least at one k-point, among the states within 0.1 eV of the edge.", "The moments are held in their order, which a real crystal may have lost at 300 K. Another order, even of nearly the same energy, can halve or double a heavy mass.", "Values are capped at 50 mₑ. A heavier mass is only rough, and the interpolation's noise can make it far too light.", "These masses can depend strongly on the U, and with the same U two codes differed by a quarter in one of our tests. Real carriers in such a crystal may hop as small polarons, which are left out.", "Coordinates of k are in the reciprocal axes of the conventional cell.", "The remaining notes are on the crystal's structure and ground state.", "In our tests on oxides, the gap in r²SCAN with a U missed measured ones by 0.5 eV on average, and was about as often too wide as too narrow.", "r²SCAN+U can choose the wrong magnetic order, or give one to a crystal that really has none."], "caution": "Some of these results are doubtful; see the notes after them.", "values": {"electron_mass_mₑ": 12, "electron_masses_by_direction_mₑ": {"at 2° from a": 6.5, "at 19° from [01−1]": 16, "at 5° from [011]": 35}, "electron_density_of_states_mass_mₑ": 11, "effective_density_of_conduction_states_at_300_K_per_cm3": 8.6e+20, "conduction_bottom_at": "Γ", "distance_to_the_next_conduction_band_of_its_spin_eV": 0.23, "hole_mass_mₑ": "over 50", "hole_masses_by_direction_mₑ": {"at 12° from [1−10]": "over 50", "at 8° from [110]": "over 50", "at 7° from c": "over 50"}, "hole_density_of_states_mass_mₑ": 27, "effective_density_of_valence_states_at_300_K_per_cm3": 3.5e+21, "valence_top_at": "near k = (−0.22, 0.09, 0.33)", "distance_to_the_next_valence_band_of_its_spin_eV": 0.4}, "structure": {"cell": {"a": 5.346, "b": 6.576, "c": 9.759, "alpha": 105.17, "beta": 90.88, "gamma": 92.28}, "sites": [["Ca", "2i", 0.2476, 0.3768, 0.4145], ["Ca", "2i", 0.2517, 0.9473, 0.5812], ["Cr", "2i", 0.2404, 0.1519, 0.008], ["Ta", "2i", 0.2482, 0.7821, 0.2293], ["Ta", "2i", 0.2619, 0.4992, 0.7671], ["O", "2i", 0.0196, 0.2339, 0.6302], ["O", "2i", 0.0661, 0.498, 0.1448], ["O", "2i", 0.0905, 0.9305, 0.1109], ["O", "2i", 0.1678, 0.6347, 0.6242], ["O", "2i", 0.339, 0.0393, 0.3694], ["O", "2i", 0.4124, 0.2688, 0.8548], ["O", "2i", 0.4631, 0.7252, 0.8666], ["O", "2i", 0.4773, 0.6435, 0.3696]], "relaxed_in": "r²SCAN+U (U = 1 eV on Cr)", "starting_structure": "a calculated one from the Materials Project"}, "ground_state": {"method": "r²SCAN+U", "program": "dft", "energy_above_hull_meV_per_atom": 135, "magnetic_order": "antiferromagnetic"}, "notes_on_the_results": {"notes": ["The conduction band comes within 0.02 eV of its bottom at a point near k = (0, 0.11, 0.17) too.", "The valence band comes within 0.02 eV of its top at a point near k = (0, 0.11, 0.17) too.", "Holes, whose edge lies at a point near k = (−0.22, 0.09, 0.33): 71 mₑ at 12° from [1−10], 150 at 8° from [110] and 700 at 7° from c, with a harmonic mean of 130. Their band comes within 0.02 eV of that edge at a point near k = (0, 0.11, 0.17), where the gap counts as direct. Their density-of-states mass, with all bands and valleys, is 26.8 mₑ. At the edge's own wavevector, the next band of its spin lies 0.44 eV lower. Among the states within 0.1 eV of the edge, that vertical distance falls to about 0.40 eV.", "HSE06 puts the conduction bottom near k = (0.45, 0.19, −0.18), so the electrons' masses may differ from these.", "The remaining notes are on the crystal's structure and ground state.", "The lowest calculated mixture of competing phases rests on the fitted energy of Cr, with which that metal's compounds are usually off by 0.1 eV for each of its atoms, and seldom by over 0.3. Alloys and other metal-rich compounds of Cr are left out in r²SCAN+U, and one of them might lower the mixture."], "on_the_method": {"known_error": "We have no test on magnets or on bands as narrow as its electrons' and holes', whose masses depend strongly on the functional and the U, and whose real carriers often hop as small polarons."}}, "run_times": {"this_property": ["r²SCAN+U single point with band energies, 5 runs (26 atoms, 144 k-points, spin-polarised): from 75 s (bands at 2 k-points) to 4.0 min (bands at 320 k-points) on 16 vCPUs (AMD EPYC), summing to 14 min.", "BoltzTraP2, band interpolation and Boltzmann transport (26 atoms, 8 bands, 367 irreducible k-points): 4 s on 4 vCPUs (AMD EPYC).", "Together these used 3.7 vCPU-hours."]}}